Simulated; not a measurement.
{"formula": "La4AsP2N", "space_group": "Cmcm", "property": "band gap under pressure", "method": {"name": "r²SCAN+rVV10, from cells of slightly less and more volume with the shape and atoms relaxed, at 0 K", "program": "dft", "known_error": "In our tests of r²SCAN on nine mostly stiff crystals without moments, the gap's dE/d ln V was on average 1.0 eV from the measured one and its dE/dP 7 meV per GPa, though a soft crystal's error per GPa can be many times that."}, "caution": "Some of these results are doubtful; see the notes after them.", "structure": {"cell": {"a": 4.225, "b": 14.045, "c": 14.672}, "sites": [["La", "4a", 0, 0, 0], ["La", "4c", 0, 0.4348, 0.25], ["La", "8f", 0, 0.2631, 0.6303], ["As", "4c", 0, 0.1109, 0.25], ["P", "8f", 0, 0.3676, 0.0524], ["N", "4c", 0, 0.843, 0.25]], "relaxed_in": "r²SCAN+rVV10", "starting_structure": "a calculated one from the Alexandria database"}, "values": {"gap_slope_with_pressure_meV_per_GPa": -4.6, "gap_slope_with_log_volume_eV": 0.31, "least_direct_gap_slope_with_log_volume_eV": 0.66, "hydrostatic_bulk_modulus_GPa": 66.5}, "ground_state": {"method": "r²SCAN+rVV10", "program": "dft", "energy_above_hull_meV_per_atom": 115, "band_gap_eV": 0.26, "magnetic_order": "none"}, "notes_on_the_results": {"notes": ["With 1% less and more volume (steps of 0.01 in ln V), and the shape and atoms relaxed, the pressure changes by +0.68 and −0.65 GPa, which is a bulk modulus of 66.5 GPa. Each 1% of volume changes a by 0.26%, b by 0.32% and c by 0.43%.", "The r²SCAN+rVV10 gap changes by −3 meV when squeezed and by +3 meV when stretched, so dE/d ln V is 0.31 eV and dE/dP is −4.6 meV per GPa.", "The least direct gap changes by −7 meV when squeezed and by +6 meV when stretched, so its dE/d ln V is 0.66 eV and its dE/dP is −10.0 meV per GPa.", "A slope of under 1 eV in the volume is within the method's error, so even its sign is unsure.", "The remaining notes are on the crystal's structure and ground state.", "In r²SCAN+rVV10, a gap as narrow as this crystal's is often half the real one, or less."]}, "run_times": {"this_property": ["r²SCAN+rVV10 relaxation in a fixed cell, 6 runs (16 atoms, 96 k-points): from 15 s (3 steps) to 34 s (5 steps) on 16 vCPUs (AMD EPYC), summing to 2.5 min.", "r²SCAN+rVV10 single point with band energies, 3 runs (16 atoms, 80 k-points, bands at 84 k-points): 20 to 26 s each on 16 vCPUs (AMD EPYC), summing to 69 s.", "Together these used 58 vCPU-minutes."]}}